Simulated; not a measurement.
{"formula": "Ti2Ni2AlBi", "space_group": "I-42d", "property": "point defect", "of": {"defect": "Al vacancy"}, "method": {"name": "DD-RSH-CAM supercell at one k-point, with the atoms held where r²SCAN left them after a search in PBEsol, and corrected for its size", "program": "VASP 6.6.1, with our DFT code for the band gap and the permittivities, and pydefect 0.10.1 for the correction"}, "notes": ["The remaining notes are on the crystal's structure and ground state.", "Without spin–orbit coupling, the gap in r²SCAN of a compound of Pb, Bi or Po can be far wider than the real one, as it is in PbTe and Bi₂Te₃."], "caution": "Some of these results are doubtful; see the notes after them.", "values": {"stable_charges": null, "transition_levels": null}, "structure": {"cell": {"a": 5.872, "c": 11.739}, "sites": [["Ti", "8c", 0, 0, 0.2409], ["Ni", "8d", 0.2318, 0.25, 0.125], ["Al", "4a", 0, 0, 0], ["Bi", "4b", 0, 0, 0.5]], "relaxed_in": "r²SCAN", "starting_structure": "a calculated one from the Open Quantum Materials Database"}, "ground_state": {"method": "r²SCAN", "program": "our DFT code", "energy_above_hull_meV_per_atom": 49, "magnetic_order": "none"}, "notes_on_the_results": {"notes": ["Charges from +3 to −3 were calculated, in a supercell of 60 atoms whose images lie 11.0 Å apart. There, at one mean-value k-point, away from Γ, VASP relaxed 19 defect structures with PBEsol, and then, with r²SCAN, the best at each charge that the defect held. A relaxation stops, often at its first step in the second functional, once it is predicted to gain under 4 meV more in the first or 8 meV in the second, and that gain is counted. One that runs out of steps may have up to 50 meV left. The size correction (after Kumagai and Oba) uses a static permittivity of 30.", "VASP then ran DD-RSH-CAM on seven of the defect's structures and on the perfect cell, with the atoms held. Those are the states that were stable in r²SCAN or might become so, and the hybrid hasn't tested any other charge. The valence-band top is the perfect cell's highest level, moved by r²SCAN's step from its k-point to the true top, and the gap of 0.3 eV is DD-RSH-CAM's by our DFT code. These values leave out spin–orbit coupling, which hardly changes the ground state's gap. DD-RSH-CAM's share of exact exchange falls from 100% at short range to 4% at long range, which is the inverse of the crystal's electronic permittivity, and is half way between at 0.3 Å. Where a band edge is made of d levels whose shell isn't full, DD-RSH-CAM's gap can be far too wide: by 1 to 3 eV in the monoxides from MnO to NiO (Liu et al., 2020, J. Phys.: Condens. Matter 32, 015502). In our tests it is 0.7 eV too wide in TiO₂, whose shell is empty, and in LiCoO₂, whose cobalt has no moment, it is 6.5 eV where HSE06 gives 4.2.", "Its levels in DD-RSH-CAM aren't settled, since not every run finished soundly.", "Counting from the valence-band top, the study from r²SCAN's energies, in HSE06's gap of 0.7 eV, has (+3/+2) at 0.22 eV; (+2/+1) at 0.30 eV; (+1/0) at 0.40 eV. That puts (+3/+2) 0.44 eV, (+2/+1) 0.36 eV and (+1/0) 0.26 eV below HSE06's conduction-band bottom.", "These further numbers aren't settled. By DD-RSH-CAM's own states, at +3 and −3, the charge is +3 throughout the gap."], "on_the_method": {"known_error": "This sort of defect wasn't checked systematically, but donors' levels deeper than 0.1 eV were 0.4 eV from measured ones on average, and anion vacancies' 0.2 eV."}}, "run_times": {"this_property": ["Our DFT code, r²SCAN DFPT permittivity and Born charges with their ground state (12 atoms, 200 k-points, further k-points of its own for the field's response): 64 s on 16 vCPUs (Intel Xeon).", "Our DFT code, RPA@r²SCAN dielectric matrix at one q-point with its ground state (12 atoms, 4 k-points, 844 empty bands, 150 eV screening cutoff): 39 s on 16 vCPUs (Intel Xeon).", "Our DFT code, DD-RSH-CAM single point (12 atoms, 75 k-points): 77 s on 16 vCPUs (Intel Xeon).", "Our DFT code, DD-RSH-CAM's screened stand-in single point with band energies (12 atoms, 75 k-points, bands at 3 k-points): 2.5 min on 16 vCPUs (Intel Xeon).", "Our DFT code, r²SCAN single point (12 atoms, 75 k-points): 6 s on 4 vCPUs (AMD EPYC).", "Our DFT code, HSE06 single point with band energies (12 atoms, 75 k-points, bands at 3 k-points): 64 s on 16 vCPUs (AMD EPYC).", "Our DFT code, r²SCAN single point with band energies (12 atoms, 5×5×5 k-mesh, bands at 4 k-points): 17 s on 4 vCPUs (Intel Xeon).", "Our DFT code, r²SCAN DFPT Γ-point phonons, permittivity and Born charges with their ground state (12 atoms, 200 k-points, further k-points of its own for the field's response): 92 s on 16 vCPUs (AMD EPYC).", "pydefect, finite-size charge corrections, 26 runs: 2 to 5 s each on 4 vCPUs, summing to 90 s.", "Its runs, timed or not, include those on the perfect crystal, and the semilocal search for the defect's structures."]}}